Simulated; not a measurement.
{"title": "A matched pair for the selective deposition of Ru: Ru(tmm)(CO)₃, with OctSH as the inhibitor, on Ru(0001) and on SiOCH", "precursor": "Ru(tmm)(CO)₃ [tricarbonyl(trimethylenemethane)ruthenium]", "inhibitor": "OctSH [1-octanethiol]", "co-reactant": "H₂ [hydrogen]", "series": ["Selective deposition: Ru(tmm)(CO)₃ [tricarbonyl(trimethylenemethane)ruthenium], after each inhibitor, on two surfaces. The first is bare Ru(0001), and the second is methylated amorphous SiO₂ (a model of SiOCH), with 2.8 Si–CH₃ and 1.4 OH per nm²"], "method": "Plane-wave PAW DFT, on periodic slabs. Learned potentials quenched any glass and proposed the poses and paths, and r²SCAN+rVV10 refined the lowest, so it gives the structures, bond lengths and charges. The other functionals' energies are single points on those structures, with hybrids only where the slab has a gap. A lower pose or path may exist, and only a few sorts of first reaction were searched. On a layer those were up to three sorts at what is left of the surface, and one attack on the inhibitor.", "known_errors": "Such calculations failed our test of whether they predict a measured selectivity. A kinetic rule, which we fixed beforehand, turned their energies into a call of growth on one surface, on the other, or with no selectivity. It was right for 22 of 50 published cases (44%), where always saying “no selectivity” is right for 25. Of the 25 selective cases it got 6 and had 3 backwards, and it called 9 of the other 25 selective. Where all the functionals agreed it was right for 19 of 38. On 24 further cases it got 11, as does that same guess. This tests the slabs, the energies and that rule together, and says nothing of any one energy's accuracy. The simpler comparisons of rates that are given here weren't tested themselves, and neither they nor the methods' agreement should be read as a forecast of whether or where a film grows. Each surface is one small, ideal patch, which is taken to stay as it is. A rate is that of the most reactive site that was found, however scarce, so a face with few such sites can seem as reactive as one with many. Steps, grain boundaries, dirt, later reactions, the precursor's decomposition in the gas and the growth of nuclei are left out, so a ratio of first steps' rates isn't a film's selectivity. This method's transition states missed our check against measurements: r²SCAN+rVV10 put 18 of 19, mostly of small molecules on silicon and metals, lower against the gas than experiments do, and was off by 0.38 eV on average (76% of their mean size, or 3.7 decades in a rate at 250 °C), and rev-vdW-DF2 by 0.30 eV (59%). A second check judged r²SCAN+rVV10's mean errors by pass marks that we fixed beforehand. Its measurements are mostly of small molecules, and its desorptions mostly of weakly bound ones, near 200 K. The 55 free-energy barriers to desorption from metals were 22% off, mostly too high, which passes, but is no better than guessing one value for all (rev-vdW-DF2 was 30% off, mostly too low, and misses). Without Au and Ag r²SCAN+rVV10's error is 32%, which would miss. The 31 on bare oxides and graphite were 18% off, which passes (rev-vdW-DF2 was 29% off, and misses). The 20 prefactors of desorption were 1.5 decades off, mostly too high, which only just passes, but is no better than guessing one value for all. The 16 free-energy barriers to a first reaction on metals were 26% off, mostly too low, which misses (rev-vdW-DF2 was 26% off, mostly too low, and misses). The 14 free-energy barriers to a layer's decomposition on metals were 51% off, mostly too high, which misses, and is no better than guessing one value for all (rev-vdW-DF2 was 50% off, and misses). The worst was four times too high, in a perfect layer that left its fragments no free site, and 3 more layers gave no value. The 10 chances that a precursor reacts at a collision were 4.2 decades off, too high in 8, which misses, and is no better than guessing one value for all (rev-vdW-DF2 was 4.0 decades off, too high in 8, and misses). About half of those references are our estimates from the dose that saturates a face, whereas the calculation is for its best site. The 12 chances that H₂ or CH₄ reacts at a collision with a metal were 1.6 decades off, too high in 12, which passes (rev-vdW-DF2 was 1.0 decades off, too high in 10, and passes). The 43 full layers' densities were 27% off, which misses. On metals the outcome was right for 42 of 43 molecules that react on heating, and 18 of 27 that leave whole, which misses. Another 5 of its slowest cases hadn't ended. No rate was checked for a precursor of Mo, Ru or Hf, on a native oxide, or for any precursor on a layer. The SiOCH slab may not be in its lowest form. ", "definitions": "Energies are electronic ones, in eV, with no zero-point term. A binding energy, a top and a reaction energy count from the surface and the molecule apart, and are negative where they lie lower. A reaction's top is its highest saddle, or what stands in for one, and its products may lie higher still. Its barrier is that top above the whole molecule's bound state, as it's given. No barrier was searched between that state and the gas or a path's start, so the desorption barrier is taken as the binding's size. A reaction's values are those of the site where its path was followed, and its product may lie lower at another. A table of the fastest reaction's rates takes each method's own fastest at each temperature. But on a layer each reaction's way in from the gas was followed too, and gives the top where it's the harder step. A layer's loss counts from the intact layer, with any co-reactant apart. It's that of one of the better-held molecules, so a weaker one may go sooner, and the last ones later. A method that has no value for it is given r²SCAN+rVV10's in the fates. Those and the uptakes are a freshly dosed layer's, before any co-reactant. A star marks what is bound to the surface, and ·H a molecule or ligand that has taken up a hydrogen.", "rates": {"about": "Rates are by transition-state theory, from each named method's energies on r²SCAN+rVV10's structures, with a value for each temperature. The spread is the range of the methods' logarithms. rev-vdW-DF2 and optB88-vdW are close kin, so their agreement shows little. Gases are ideal, with their translation, rigid rotation, symmetry number and spin. Calculated vibrations are r²SCAN+rVV10's harmonic ones, of the whole molecule and of the surface's light atoms that it engages. A small imaginary one counts as real, and any under 50 cm⁻¹ is raised to that. Estimated vibrations come from a rule of ours, which turns a gas's rigid motions into soft vibrations and is fitted to calculated ones, so their prefactors are only typical ones. On 919 calculated states, most of them outside that fit, it misses the free energy's thermal part by 12% on average (about 13-fold in a rate at 280 °C), and by far more with bulky ligands, so it's shifted to match a like calculated state where there is one. For a bulky precursor that is bonded or reacting on an insulator's layer, that shift instead comes from fits of ours to how tightly its structure is held, made on about 4,000 calculated states. With each face left out in turn, they miss those states' thermal part by 5% on average (about threefold in a rate at 250 °C). They're less sure in the most crowded states, and at a top that is no saddle. On a conductor's layer the same fits are used, and are less sure, since they were made on insulators. They're corrected there by half of their mean miss on the clean face, for that precursor or else for others. Every site is taken to cover 0.2 nm², to match the calculated one, to ignore its neighbours and to trap each molecule that strikes it while it's empty. Desorption follows from that by detailed balance. “At once” marks a constant over kT/h, about 10¹³ s⁻¹, where this theory fails and no spread is given. A reaction's rate is how fast an unreacted site is converted for good, if that were its only reaction. A product can fall back until its by-product leaves, or until a further step uses it up, which is assumed to take a second. Only the time that a site spends unreacted is counted, so a rate can exceed that step's. A reaction with no barrier, whose product lies below the bound molecule, is taken straight from the gas, with no wait as that molecule, so its rate is an upper limit. A layer's group that leaves as a molecule counts as lost only once it's in the gas. An H atom that splits off an arriving molecule on a metal is assumed not to return. The rate includes the wait for a molecule, so it can't exceed the collisions, and methods that all reach that limit may still differ on the barrier. Tunnelling, other conformers and a weakly bound molecule's free gliding are left out, so the spread isn't the whole error. These are single steps on an ideal face, and not rates of growth.", "celsius": [150, 250, 350], "pressures_Pa": {"precursor": 10, "inhibitor": 100, "co-reactant": 100}}, "surfaces": {"Ru(0001)": {"is": "bare Ru(0001)", "work_function_eV": {"r²SCAN+rVV10": 5.15}}, "SiOCH": {"is": "methylated amorphous SiO₂ (a model of SiOCH), with 2.8 Si–CH₃ and 1.4 OH per nm²", "note": "This is one patch of 1.5 nm² of one glass, whose sites differ from each other and from other patches'. It has strained small rings, and hollows about 5 Å deep. Its methyls are all on top, where a real low-k film also has them inside, and often pores.", "slab's_band_edges_from_the_vacuum_eV": {"r²SCAN+rVV10": {"highest_filled": -7.73, "lowest_empty": -1.43}, "HSE06-D3(BJ)": {"highest_filled": -8.57, "lowest_empty": -1.24}}}}, "precursor_on_the_clean_surfaces": {"Ru(0001)": {"doubts": ["Some of these results are doubtful; see the notes after them."], "whole_molecule": {"held_by": "10 bonds between its C and the face's Ru, 3 bonds between its Ru and the face's Ru and 1 bond between its O and the face's Ru", "shortest_distances_Å": {"its C to the face's Ru": 2.0, "its Ru to the face's Ru": 2.66, "its O to the face's Ru": 2.19}, "its_most_stretched_bond": "Ru–C, by 61%", "bader_charge_of_the_bound_molecule_e": -1.39, "binding_energy_eV": {"r²SCAN+rVV10": -4.17, "rev-vdW-DF2": -3.54, "optB88-vdW": -3.2, "spread": "0.97 eV (23%)"}, "vibrations": "calculated", "desorption": {"log10_prefactor_per_second_at_250_C": 18.9, "log10_rate_constant_per_second": {"r²SCAN+rVV10": [-32.3, -22.5, -15.8], "rev-vdW-DF2": [-24.7, -16.3, -10.7], "optB88-vdW": [-20.7, -13.1, -8.0], "spread": [11.6, 9.4, 7.8]}}}, "fastest_reaction_by_r²SCAN+rVV10_at_250_C": {"equation": "Ru(tmm)(CO)₃ → C₇H₅O₃Ru* + H*, by C–H scission", "doubts": ["Its top is the highest structure on the lowest way through all that DFT's search calculated, and may be no true saddle.", "Some of these results are doubtful; see the notes after them."], "sort": "scission of one of its C–H bonds", "lengths_at_its_top_Å": {"C–H, parting": 1.57}, "bader_charge_of_the_gas's_atoms_at_its_end_e": -1.74, "reaction_energy_eV": {"r²SCAN+rVV10": -4.55, "rev-vdW-DF2": -3.88, "optB88-vdW": -3.49, "spread": "1.06 eV (23%)"}, "vibrations": "calculated", "log10_prefactor_per_second_at_250_C": 13.1, "notes_on_the_results": {"doubts": ["An approximate top stands in for its transition state, so its rate is rough."]}}, "other_reactions": [{"equation": "Ru(tmm)(CO)₃ → Ru(tmm)(CO)₂* + CO*", "doubts": ["Some of these results are doubtful; see the notes after them."], "r²SCAN+rVV10": {"reaction_energy_eV": -4.26}, "notes_on_the_results": {"doubts": ["At 250 °C its product mostly falls back.", "Its top has no imaginary vibration among the atoms that were moved, so it's very flat, or needs more of the face to move.", "Its reaction energy is that of a lower form of the product, to which no way was calculated."]}}], "notes_on_the_results": {"doubts": ["The bound molecule has a bond far longer than in the gas (Ru–C, by 61%), so it's only loosely called whole. Its binding, and the barriers that count from it, are those of a molecule that has already opened or partly come apart."]}}, "SiOCH": {"cell": "1.45 nm², 109 atoms before the gas, 1×1 k-points and 540 eV", "whole_molecule": {"held_by": "1 hydrogen bond between its O and the face's H", "shortest_distances_Å": {"its O to the face's H": 2.1}, "bader_charge_of_the_bound_molecule_e": 0.0, "binding_energy_eV": {"r²SCAN+rVV10": -0.62, "rev-vdW-DF2": -0.55, "optB88-vdW": -0.78, "HSE06-D3(BJ)": -0.7, "ωB97M-V": -0.64, "spread": "0.23 eV (37%)"}, "vibrations": "calculated", "desorption": {"log10_prefactor_per_second_at_250_C": 17.4, "log10_rate_constant_per_second": {"r²SCAN+rVV10": [11.4, 12.6, "at once"], "rev-vdW-DF2": [12.3, "at once", "at once"], "optB88-vdW": [9.5, 11.0, 12.0], "HSE06-D3(BJ)": [10.5, 11.8, 12.7], "ωB97M-V": [11.2, 12.4, "at once"], "spread": [2.8, null, null]}}}, "fastest_reaction_by_r²SCAN+rVV10_at_250_C": {"equation": "O–H* + Ru(tmm)(CO)₃ → O–Ru(CO)₃(tmm·H)*", "doubts": ["Some of these results are doubtful; see the notes after them."], "sort": "addition of the face's O–H to its tmm ligand and its Ru", "lengths_at_its_top_Å": {"O–H, parting": 0.99, "H–C, forming": 1.87, "Ru–O, forming": 2.7}, "bader_charge_of_the_gas's_atoms_at_its_end_e": 0.73, "reaction_energy_eV": {"r²SCAN+rVV10": -0.94, "rev-vdW-DF2": -0.77, "optB88-vdW": -1.09, "HSE06-D3(BJ)": -0.95, "ωB97M-V": -1.05, "spread": "0.32 eV (34%)"}, "vibrations": "calculated", "log10_prefactor_per_second_at_250_C": 13.0, "notes_on_the_results": {"doubts": ["By r²SCAN+rVV10 at 250 °C its product mostly falls back, so its rate rests on the assumed further step, and would be higher if that is quicker.", "Its saddle is very loose, or another motion's.", "Its reaction energy is that of a lower form of the product, to which no way was calculated."]}}, "other_reactions": [{"equation": "Ru(tmm)(CO)₃ → Ru(tmm)(CO)₂* + CO", "r²SCAN+rVV10": {"reaction_energy_with_the_by_product_in_the_gas_eV": 1.17}}]}}, "inhibitor_on_the_clean_surfaces": {"Ru(0001)": {"doubts": ["Some of these results are doubtful; see the notes after them."], "whole_molecule": {"held_by": "2 bonds between its S and the face's Ru", "shortest_distances_Å": {"its S to the face's Ru": 2.3}, "bader_charge_of_the_bound_molecule_e": -0.07, "binding_energy_eV": {"r²SCAN+rVV10": -2.66, "rev-vdW-DF2": -2.24, "optB88-vdW": -2.25, "spread": "0.42 eV (16%)"}, "vibrations": "calculated", "desorption": {"log10_prefactor_per_second_at_250_C": 20.3, "log10_rate_constant_per_second": {"r²SCAN+rVV10": [-11.7, -5.6, -1.4], "rev-vdW-DF2": [-6.7, -1.5, 1.9], "optB88-vdW": [-6.8, -1.6, 1.9], "spread": [5.0, 4.1, 3.3]}}}, "fastest_reaction_by_r²SCAN+rVV10_at_250_C": {"equation": "OctSH → C₈H₁₇S* + H*, by S–H scission", "doubts": ["Some of these results are doubtful; see the notes after them."], "sort": "scission of its S–H bond", "bader_charge_of_the_gas's_atoms_at_its_end_e": -0.61, "reaction_energy_eV": {"r²SCAN+rVV10": -3.98, "rev-vdW-DF2": -3.48, "optB88-vdW": -3.44, "spread": "0.54 eV (14%)"}, "vibrations": "calculated", "notes_on_the_results": {"doubts": ["No barrier was found on the path to its product, so its rate is an upper limit.", "Its reaction energy is that of a lower form of the product, to which no way was calculated."]}}, "other_reactions": [{"equation": "OctSH → C₈H₁₇S* + H*, by C–H scission", "doubts": ["Some of these results are doubtful; see the notes after them."], "r²SCAN+rVV10": {"reaction_energy_eV": -2.89}, "notes_on_the_results": {"doubts": ["Its reaction energy is that of a lower form of the product, to which no way was calculated."]}}], "notes_on_the_results": {"doubts": ["The bound molecule comes within 2.2 Å of its periodic image, so its energy includes that contact."]}}, "SiOCH": {"cell": "2.90 nm², 218 atoms before the gas, 1×1 k-points and 540 eV", "whole_molecule": {"held_by": "1 hydrogen bond between its S and the face's H", "shortest_distances_Å": {"its S to the face's H": 2.23}, "bader_charge_of_the_bound_molecule_e": 0.05, "binding_energy_eV": {"r²SCAN+rVV10": -0.89, "rev-vdW-DF2": -0.84, "optB88-vdW": -1.14, "HSE06-D3(BJ)": -1.01, "ωB97M-V": -0.92, "spread": "0.30 eV (34%)"}, "vibrations": "calculated", "desorption": {"log10_prefactor_per_second_at_250_C": 18.7, "log10_rate_constant_per_second": {"r²SCAN+rVV10": [9.5, 11.3, 12.5], "rev-vdW-DF2": [10.1, 11.7, 12.8], "optB88-vdW": [6.5, 8.8, 10.4], "HSE06-D3(BJ)": [8.0, 10.1, 11.5], "ωB97M-V": [9.1, 11.0, 12.2], "spread": [3.6, 2.9, 2.4]}}}, "fastest_reaction_by_r²SCAN+rVV10_at_250_C": {"equation": "OH* + OctSH → C₈H₁₇S* + H₂O", "sort": "condensation of its S–H with the face's O–H group", "lengths_at_its_top_Å": {"S–H, parting": 1.75, "Si–O, parting": 1.8, "H–O, forming": 1.13, "Si–S, forming": 2.4}, "reaction_energy_with_the_by_product_in_the_gas_eV": {"r²SCAN+rVV10": 0.14, "rev-vdW-DF2": 0.12, "optB88-vdW": -0.17, "HSE06-D3(BJ)": -0.08, "ωB97M-V": 0.02, "spread": "0.31 eV (221%)"}, "desorption_barrier_of_the_by_product_eV": {"r²SCAN+rVV10": 0.22, "rev-vdW-DF2": 0.13, "optB88-vdW": 0.17, "HSE06-D3(BJ)": 0.13, "ωB97M-V": 0.15, "spread": "0.09 eV (41%)"}, "vibrations": "calculated", "log10_prefactor_per_second_at_250_C": 11.2}, "other_reactions": [{"equation": "OctSH → C₈H₁₇S* + H*, by S–H scission, opening one of the face's Si–O bonds", "r²SCAN+rVV10": {"reaction_energy_eV": -0.59}, "notes_on_the_results": {"doubts": ["At 250 °C its product mostly falls back."]}}]}}, "inhibitor_layers": {"Ru(0001)": {"form": "a layer of C₈H₁₇S from OctSH, held by S–Ru bonds (OctSH → C₈H₁₇S* + ½ H₂)", "molecules_in_the_cell": 9, "molecules_per_nm2": 5.7, "height_Å": 13.1, "bonds_to_the_face": {"S–Ru": {"for_each_molecule": 3.0, "mean_Å": 2.38}}, "share_of_the_face_hidden_from_above": 0.99, "widest_opening_from_above_Å": 0.4, "widest_opening_with_one_missing_Å": 2.5, "energy_of_adding_the_first_eV": {"r²SCAN+rVV10": -3.48, "rev-vdW-DF2": -3.05, "optB88-vdW": -3.08, "spread": "0.43 eV (12%)"}, "loss_by_heat": {"equation": "C₈H₁₇S* → C₈H₁₇* + S*", "doubts": ["Some of these results are doubtful; see the notes after them."], "reaction_energy_eV": {"r²SCAN+rVV10": 0.49, "rev-vdW-DF2": 0.42, "optB88-vdW": 0.37, "spread": "0.12 eV (24%)"}, "vibrations": "calculated and estimated", "log10_rate_of_crossing_its_top_per_molecule_per_second": {"r²SCAN+rVV10": [4.2, 6.0, 7.1], "rev-vdW-DF2": [5.4, 6.9, 7.9], "optB88-vdW": [5.4, 6.9, 8.0], "spread": [1.2, 0.9, 0.9]}, "notes_on_the_results": {"doubts": ["By r²SCAN+rVV10 at 250 °C its product mostly falls back, so its rate of crossing is an upper limit on its decomposing by this path.", "In C₈H₁₇S* → C₈H₁₇* + S* nothing was followed to the gas. Its products lie where the path ended, which may be far above their lowest places. So the molecule may decompose nearly as fast as it crosses that top.", "The layer is crowded, in that its weakest molecule gains 1.1 eV less than a lone one in r²SCAN+rVV10. Any one molecule's loss can relieve that, so a fast loss may only thin the layer."]}}, "loss_by_H₂": {"equation": "C₈H₁₇S* + H₂ → OctSH + H*", "doubts": ["Some of these results are doubtful; see the notes after them."], "note": "In r²SCAN+rVV10 its top is crossed far faster than this, and the rate is set by the escape of what leaves.", "reaction_energy_with_the_by_product_adsorbed_eV": {"r²SCAN+rVV10": 0.52, "rev-vdW-DF2": 0.64, "optB88-vdW": 0.72, "spread": "0.20 eV (38%)"}, "reaction_energy_with_the_by_product_in_the_gas_eV": {"r²SCAN+rVV10": 2.8, "rev-vdW-DF2": 2.68, "optB88-vdW": 3.17, "spread": "0.49 eV (17%)"}, "vibrations": "calculated", "log10_rate_per_molecule_per_second": {"r²SCAN+rVV10": [-23.6, -16.1, -11.8], "rev-vdW-DF2": [-21.1, -15.0, -10.9], "optB88-vdW": [-26.8, -19.6, -14.8], "spread": [5.7, 4.6, 3.9]}, "notes_on_the_results": {"doubts": ["This is of H₂'s binding. No bound state of the whole molecule was found.", "The layer is crowded, in that its weakest molecule gains 1.1 eV less than a lone one in r²SCAN+rVV10. Any one molecule's loss can relieve that, so a fast loss may only thin the layer."]}}}, "SiOCH": {"no_layer": "No layer was built, since by r²SCAN+rVV10 the whole molecule leaves within a second even at 100 °C, and no reaction that was found would leave a lasting product within an hour at 1 kPa and up to 400 °C."}}, "precursor_on_a_full_layer": {"Ru(0001)": {"note": "These take the layer as given, though r²SCAN+rVV10 doesn't show it to stay at 150 or 250 or 350 °C.", "whole_molecule": {"held_by": "no bond or hydrogen bond, going by distances", "shortest_distances_Å": {"its O to an inhibitor's H": 2.63}, "height_of_its_Ru_above_the_undisturbed_layer's_highest_heavy_atom_Å": 3.8, "bader_charge_of_the_bound_molecule_e": -0.02, "binding_energy_eV": {"r²SCAN+rVV10": -0.32, "rev-vdW-DF2": -0.26, "optB88-vdW": -0.42, "spread": "0.16 eV (50%)"}, "vibrations": "estimated", "desorption": {"log10_rate_constant_per_second": {"r²SCAN+rVV10": ["at once", "at once", "at once"], "rev-vdW-DF2": ["at once", "at once", "at once"], "optB88-vdW": ["at once", "at once", "at once"]}}}, "other_reactions": [{"equation": "Ru(tmm)(CO)₃ → Ru(tmm)(CO)₂* + CO*", "doubts": ["Its way in between the inhibitors wasn't followed all the way from the gas, and may have a higher point.", "Some of these results are doubtful; see the notes after them."], "r²SCAN+rVV10": {"reaction_energy_eV": 1.71}, "notes_on_the_results": {"doubts": ["At 250 °C its product mostly falls back.", "Its saddle wasn't followed down to the reactants and the products.", "The search moved inhibitors by up to 1.7 Å across the face, and the energies include that. No barrier to those moves was calculated, so the layer may block more than this shows."]}}]}}, "precursor_on_a_layer_with_one_molecule_missing": {"Ru(0001)": {"note": "These take the layer as given, though r²SCAN+rVV10 doesn't show it to stay at 150 or 250 or 350 °C.", "whole_molecule": {"held_by": "no bond or hydrogen bond, going by distances", "shortest_distances_Å": {"its C to an inhibitor's H": 2.72}, "height_of_its_Ru_above_the_undisturbed_layer's_highest_heavy_atom_Å": 3.1, "bader_charge_of_the_bound_molecule_e": -0.01, "binding_energy_eV": {"r²SCAN+rVV10": -0.38, "rev-vdW-DF2": -0.28, "optB88-vdW": -0.47, "spread": "0.19 eV (50%)"}, "vibrations": "estimated", "desorption": {"log10_rate_constant_per_second": {"r²SCAN+rVV10": ["at once", "at once", "at once"], "rev-vdW-DF2": ["at once", "at once", "at once"], "optB88-vdW": ["at once", "at once", "at once"]}}}, "notes_on_the_results": {"doubts": ["The search met a form of the layer that lies 0.45 eV below the one that it was given, and its energies count from that."]}}}, "comparison": {"about": "These are calculated steps on ideal slabs, and no forecast of whether or where a film grows, even where the methods agree. A rule that we built on such steps called 22 of 50 published cases of selective deposition rightly (44%), where always saying “no selectivity” gets 25. What follows comes from the same states as the rates above. The precursor's uptake is how often an empty site gains it for at least a second. Where the bound molecule stays that long, every collision is assumed to count, less any that a calculated saddle before that state turns back. Otherwise it's the collisions times the chance of its likeliest reaction that leaves its central atom there. It has a range where a product can fall back or carry that atom off, or where the whole molecule, if it ignored its neighbours, would fill most sites but leaves within a second, as the further step that uses that state up takes a second or no time. Where r²SCAN+rVV10 has a by-product leave within that second, its calculated exit is the further step, and gives no range. By our own criterion the inhibitor stays where a lone molecule takes the layer's form within 100 s at 100 Pa, and then can't return to the gas within a second. A form that loses an H to a metal, or an acidic one to a bare metallic nitride's N or a metal's adsorbed O (whose hop to the metal is assumed), stays instead unless it's over 0.2 eV uphill in free energy, with that H adsorbed or gone as H₂ at 0.1 Pa, and always where we lack the H's energy. The layer is then taken to be complete, unless heat removes one of its molecules, or takes one over the top of a scission on a metal (other than a β hydrogen's), within a second, which may only thin it, and the precursor then has no rate. Nor has it where a form that wouldn't last crosses such a top, or loses one of two fragments other than H, sooner than it returns to the gas. Otherwise, where no form stays the surface is taken to be clean, though a few molecules may still break there, and where only another form does, whose layer wasn't calculated, the precursor has no rate. A layer is full by our own cut-off on what a further molecule gains, and a missing molecule's site is as it was before the inhibitor came. Further bonds, cross-links and reactions of a molecule's leftover ligands are left out, and only a few sorts of loss were searched. A form that has given off a by-product is assumed not to return, though on a hydroxylated oxide it might, by taking a neighbouring OH's proton.", "the_inhibitor's_fate": {"Ru(0001)": {"r²SCAN+rVV10": ["thins or decomposes", "thins or decomposes", "thins or decomposes"], "rev-vdW-DF2": ["thins or decomposes", "thins or decomposes", "thins or decomposes"], "optB88-vdW": ["thins or decomposes", "thins or decomposes", "thins or decomposes"]}, "SiOCH": {"r²SCAN+rVV10": ["reacts too slowly to stay", "reacts too slowly to stay", "reacts too slowly to stay"], "rev-vdW-DF2": ["reacts too slowly to stay", "reacts too slowly to stay", "reacts too slowly to stay"], "optB88-vdW": ["reacts too slowly to stay", "reacts too slowly to stay", "reacts too slowly to stay"], "HSE06-D3(BJ)": ["reacts too slowly to stay", "reacts too slowly to stay", "reacts too slowly to stay"], "ωB97M-V": ["reacts too slowly to stay", "reacts too slowly to stay", "reacts too slowly to stay"]}}, "log10_of_the_precursor's_uptake_on_Ru(0001)_over_that_on_SiOCH": {"without the inhibitor": {"r²SCAN+rVV10": [11.0, 10.3, "8.9 to 11.4"], "rev-vdW-DF2": [11.2, "9.9 to 11.8", "9.0 to 12.7"], "optB88-vdW": [8.2, "7.5 to 8.8", "7.0 to 10.2"], "spread": [3.0, 3.0, 2.5]}}, "at_250_C": {"the inhibitor": "By r²SCAN+rVV10, on Ru(0001) the inhibitor thins or decomposes, and on SiOCH it reacts too slowly to stay. On Ru(0001) heat breaks up a better-held molecule of the layer in very roughly 10^-6 s (C₈H₁₇S* → C₈H₁₇* + S*, +0.5 eV), though its fragments may rejoin. What that leaves can differ from the calculated gap.", "without the inhibitor": "By r²SCAN+rVV10, on Ru(0001) the precursor binds by 4.2 eV and stays, and is assumed to be taken up at every collision, which is an upper limit, as any barrier on its way in is left out. On Ru(0001) its bound state already has a bond far longer than in the gas, and so is partly reacted. On SiOCH the precursor is taken up by reacting (O–H* + Ru(tmm)(CO)₃ → O–Ru(CO)₃(tmm·H)*), at about 10^-6 s⁻¹. On SiOCH that reaction may have an easier way than the one that is given, so the rate may be too low. Its calculated uptake is at least tenfold faster on Ru(0001) by all 3 methods."}}, "run_times": {"about": "Measured hours of all the calculations that this pair draws on, most of which other records share. A card is a GPU.", "programs": ["dft", "dft", "PET-MAD-S 1.6.0", "dft-python", "simple-dftd3 1.7"], "r²SCAN+rVV10": {"core_hours": 3317.77}, "rev-vdW-DF2": {"core_hours": 451.77}, "optB88-vdW": {"core_hours": 433.86}, "HSE06-D3(BJ)": {"core_hours": 54.19, "card_hours": 0.05}, "ωB97M-V": {"core_hours": 176.33, "card_hours": 0.1}, "searches, and other runs": {"core_hours": 1390.39, "card_hours": 0.29}}}